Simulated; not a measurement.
{"formula": "TlErP2Se6", "space_group": "P2_1", "property": "orbital make-up of the electronic states", "method": {"name": "r²SCAN+rVV10, with Löwdin's projections of the states", "program": "our DFT code", "known_error": "In our tests on 61 crystals, our DFT code and VASP agreed within 0.05 eV on a centre and 1 point on a share nine times in ten, but another choice of orbitals often changes a share by 10 to 60% of itself, and typically moves a centre by 0.1 eV, or by 0.3 for an early metal's d and 0.7 for a metal's p."}, "notes": ["Our DFT code projects the states on free atoms' orbitals, made orthogonal by Löwdin's method, and our own script averages over energy, so counts and shares are approximate.", "A shell's centre is the mean energy of the middle 80% of its filled states, over all its element's atoms, and its marks are the means around their 10% and 90% points. Its count includes its share of the bonds, so a formally empty shell has one too.", "Energies are from the valence-band top, and states are counted down to −17 eV. A shell may have gaps between its marks, so its centre is a mean and needn't be a level. Weight in a distant band can pull a mark far out, and the centre too.", "The shares of the highest filled and the lowest empty state are means over any states that are degenerate with them. Those within 0.3 eV can differ, since a flatter band nearby can outweigh that state.", "The rest of the states lies in shells that aren't named, such as most elements' outer s, or in no orbital, as between the atoms. Most metals' empty p shells aren't projected on, so their neighbours' counts and shares take in part of that weight.", "The d shell of Er is wide enough to take in part of the neighbours' states, so its weight in the filled states can be too high.", "These states are calculated without spin–orbit coupling, which would split Se 4p and Tl 6p.", "The remaining notes are on the crystal's structure and ground state.", "Er is calculated as trivalent, with its 4f electrons held in the core, so their moment and levels are left out. Its PAW file is pslibrary's, regenerated with an added f projector that was set by agreement with VASP.", "The gap in r²SCAN+rVV10 is typically 20 to 30% too narrow, by our tests.", "The ground state's values with spin–orbit coupling are our DFT code's without it, plus the changes that VASP finds in r²SCAN, since our DFT code can't add it with our PAW files that hold 4f electrons in the core."], "values": {"filled_shells": {"Tl 6s": {"electrons_per_atom": 1.9, "centre_eV": -4.1, "lower_mark_eV": -5.9, "upper_mark_eV": -0.6}, "Tl 6p": {"electrons_per_atom": 1.0, "centre_eV": null, "lower_mark_eV": null, "upper_mark_eV": -1.1}, "Er 5d": {"electrons_per_atom": 1.8, "centre_eV": null, "lower_mark_eV": null, "upper_mark_eV": -1.0}, "P 3p": {"electrons_per_atom": 3.0, "centre_eV": null, "lower_mark_eV": null, "upper_mark_eV": -2.8}, "Se 4p": {"electrons_per_atom": 4.4, "centre_eV": -2.64, "lower_mark_eV": -6.0, "upper_mark_eV": -0.8}}, "shares_within_0.3_eV_of_the_valence_band_top_percent": {"Se 4p": 75, "Tl 6s": 16, "Er 5d": 2, "P 3p": 2, "Tl 6p": 1, "the rest": 4}, "shares_within_0.3_eV_of_the_conduction_band_bottom_percent": {"Se 4p": 35, "Er 5d": 24, "P 3p": 12, "Tl 6p": 4, "the rest": 24}, "shares_of_the_highest_filled_state_percent": {"Se 4p": 67, "Tl 6s": 24, "P 3p": 2, "Er 5d": 2, "Tl 6p": 1, "the rest": 4}, "shares_of_the_lowest_empty_state_percent": {"Se 4p": 32, "Er 5d": 30, "P 3p": 12, "Tl 6p": 4, "the rest": 23}}, "structure": {"cell": {"a": 6.729, "b": 7.481, "c": 10.188, "beta": 90.87}, "sites": [["Tl", "2a", 0.1787, 0, 0.491], ["Er", "2a", 0.2853, 0.776, 0.9981], ["P", "2a", 0.186, 0.2858, 0.8233], ["P", "2a", 0.3142, 0.5068, 0.7028], ["Se", "2a", 0.094, 0.6905, 0.2587], ["Se", "2a", 0.1011, 0.7204, 0.7315], ["Se", "2a", 0.1248, 0.4136, 0.0157], ["Se", "2a", 0.354, 0.4113, 0.5077], ["Se", "2a", 0.4261, 0.084, 0.8309], ["Se", "2a", 0.4262, 0.0868, 0.171]], "relaxed_in": "r²SCAN+rVV10", "starting_structure": "a calculated one from the Materials Project"}, "ground_state": {"method": "r²SCAN+rVV10", "program": "our DFT code", "energy_above_hull_meV_per_atom": 0, "magnetic_order_without_4f_moments": "none"}, "notes_on_the_results": {"notes": ["Part of Tl 6p lies far down, among the s bands, which pull its lower mark down to −13.9 eV, and can pull its centre too, which comes out at −4.14 eV, so neither is given as a value.", "Part of Er 5d lies far down, among the s bands, which pull its lower mark down to −12.2 eV, and can pull its centre too, which comes out at −3.52 eV, so neither is given as a value.", "Part of P 3p lies far down, among the s bands, which pull its lower mark down to −13.3 eV, and can pull its centre too, which comes out at −6.68 eV, so neither is given as a value."]}, "run_times": {"this_property": ["Our DFT code, r²SCAN+rVV10 single point with density of states (20 atoms, 48 k-points, 432-point k-mesh for the density of states): 3.0 min on 16 vCPUs (AMD EPYC)."]}}